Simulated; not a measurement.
{"formula": "Rb2Hg3Se4", "space_group": "Ibam", "property": "band gap", "method": {"name": "HSE06, without phonons or spin–orbit coupling, but for the values that name the coupling", "program": "dft", "known_error": "In our tests on 150 semiconductors to which it gave 1 to 4 eV, HSE06 missed the measured gap by 0.3 eV on average, and was up to about 1 eV too narrow in ionic ones."}, "notes": ["HSE06's band edges were sought on its k-mesh, at points where the ground state's bands lie at or near their edges, and where its own levels pointed to a narrower gap. So a place that symmetry doesn't fix is usually taken from those bands, and is only rough.", "The change that spin–orbit coupling makes to the gap is from HSE06 made self-consistent with it.", "Coordinates of k are in the reciprocal axes of the conventional cell."], "values": {"band_gap_eV": 2.1, "gap_type": "indirect", "valence_top_at": "near k = (0.33, 0.33, 0)", "conduction_bottom_at": "Γ", "least_direct_gap_eV": 2.2, "least_direct_gap_at": "Γ", "band_gap_with_spin_orbit_eV": 2.08, "least_direct_gap_with_spin_orbit_eV": 2.12}, "structure": {"cell": {"a": 6.424, "b": 11.704, "c": 14.492}, "sites": [["Rb", "8j", 0.2294, 0.3804, 0], ["Hg", "4a", 0, 0, 0.25], ["Hg", "8g", 0, 0.3391, 0.25], ["Se", "16k", 0.2236, 0.1315, 0.133]], "relaxed_in": "r²SCAN+rVV10", "starting_structure": "a calculated one from the Materials Project"}, "ground_state": {"method": "r²SCAN+rVV10", "program": "dft", "energy_above_hull_meV_per_atom": 0, "band_gap_eV": 1.59, "band_gap_with_spin_orbit_eV": 1.57, "magnetic_order": "none"}, "run_times": {"this_property": ["HSE06 single point with band energies (18 atoms, 24 k-points, bands at 4 k-points): 29 s on 32 vCPUs (AMD EPYC).", "HSE06 single point with band energies (18 atoms, 16 k-points, bands at 1 k-point): 31 s on 16 vCPUs (AMD EPYC).", "HSE06+SOC single point with band energies (18 atoms, 16 k-points, bands at 1 k-point): 2.0 min on 32 vCPUs (AMD EPYC).", "Together these used 88 vCPU-minutes."]}}